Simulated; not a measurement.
{"formula": "Y2Pt2Sn", "space_group": "Cmmm", "property": "Bader charges", "method": {"name": "r²SCAN, with Bader's analysis of the density", "program": "our DFT code", "known_error": "In our tests on over 100 crystals, our DFT code's and VASP's mean charges of an element differed by 0.01 e in the median, and by about 0.3 e at most, in perchlorates, where our DFT code's match a calculation with all the electrons."}, "notes": ["A Bader charge is not an oxidation state: in a salt it's usually smaller, and in an alloy it also counts how the atoms share the space.", "Our own script averages the atoms' charges, and gives any maximum of the density on a bond between two like atoms of a non-metal or metalloid to those atoms.", "Electrons between the atoms, as in an electride, count as an atom's unless the density has a maximum there.", "The values leave out spin–orbit coupling."], "values": {"mean_charges_e": {"Y": 1.75, "Pt": -1.41, "Sn": -0.68}, "mean_basin_volumes_Å3": {"Y": 15.4, "Pt": 25.0, "Sn": 31.9}}, "structure": {"cell": {"a": 4.275, "b": 14.495, "c": 3.634}, "sites": [["Y", "4i", 0, 0.1354, 0], ["Pt", "4j", 0, 0.3115, 0.5], ["Sn", "2c", 0.5, 0, 0.5]], "relaxed_in": "r²SCAN", "starting_structure": "a calculated one from the Alexandria database"}, "ground_state": {"method": "r²SCAN", "program": "our DFT code", "energy_above_hull_meV_per_atom": 72, "magnetic_order": "none"}, "run_times": {"this_property": ["Our DFT code, r²SCAN single point with Bader charges (5 atoms, 768 k-points): 29 s on 4 vCPUs (Intel Xeon)."]}}